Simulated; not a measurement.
{"formula": "Ca3Zn3Te2O12", "space_group": "Ia-3d", "property": "point defect", "of": {"defect": "F on O's site"}, "method": {"name": "r²SCAN supercell at one k-point, searched from several starting structures in PBEsol, corrected for its size, and set against HSE06's band edges", "program": "VASP 6.6.1, with our DFT code for the band edges and the permittivity, and pydefect 0.10.1 for the correction"}, "notes": ["Charges from +1 to −1 were calculated, in a supercell of 80 atoms whose images lie 10.9 Å apart. There, at one mean-value k-point, away from Γ, VASP relaxed eleven defect structures with PBEsol, and then, with r²SCAN, the best at each charge that the defect held. A relaxation stops, often at its first step in the second functional, once it is predicted to gain under 4 meV more in the first or 8 meV in the second, and that gain is counted. One that runs out of steps may have up to 50 meV left. The size correction (after Kumagai and Oba) uses a static permittivity of 10.1.", "The remaining notes are on the crystal's structure and ground state.", "The gap in r²SCAN is typically 20 to 30% too narrow, by our tests."], "caution": "Some of these results are doubtful; see the notes after them.", "structure": {"cell": {"a": 12.575}, "sites": [["Ca", "24c", 0.125, 0, 0.25], ["Zn", "24d", 0.375, 0, 0.25], ["Te", "16a", 0, 0, 0], ["O", "96h", 0.0268, 0.0499, 0.6429]], "relaxed_in": "r²SCAN", "starting_structure": "a measured one from the Crystallography Open Database"}, "values": {"host_band_gap_eV": 4.23, "stable_charges": [1, -1], "further_charges_may_be_stable": true, "transition_levels": [{"charges": "+1/-1", "above_valence_band_eV": 3.33, "below_conduction_band_eV": 0.9}], "formation_energy_with_fermi_level_at_valence_band_top_eV": {"+1": -1.69, "0": 1.66, "-1": 4.97}, "formation_energy_with_fermi_level_in_mid_gap_eV": 0.42, "growth_for_these_energies": {"favours_the_defect": "most", "chemical_potentials_from_elements_at_0_K_eV": {"F": -3.51, "O": -1.68}, "in_equilibrium_with": ["elemental Te", "solid CaF₂ from the Materials Project", "solid ZnO from the Materials Project", "solid Zn₂Te₃O₈ from the Materials Project"]}, "capture_of_a_carrier": {"charge_before": -1, "captures": "hole", "zero_phonon_line_eV": 3.31, "relaxation_energy_eV": 1.09, "mean_phonon_energy_meV": 57, "huang_rhys_factor": 19.1, "classical_barrier_to_nonradiative_capture_eV": 1.13, "emission_peak_if_radiative_eV": 2.22, "emission_width_at_300_K_eV": 0.65}}, "ground_state": {"method": "r²SCAN", "program": "our DFT code", "energy_above_hull_meV_per_atom": 0, "magnetic_order": "none"}, "notes_on_the_results": {"notes": ["Aligned by the mean electrostatic potential, HSE06's valence-band top lies 0.88 eV below r²SCAN's, and its conduction-band bottom 0.35 eV above r²SCAN's, whose gap is 3.00 eV with the supercell's settings. These values leave out spin–orbit coupling, which hardly changes the ground state's gap. Unless it is said below, a deep level stays put while those edges move, so its depth changes by that edge's shift.", "The level (+1/−1) takes more than one electron at once, but there the charge 0 lies 0.02 eV higher, so near that a negative U isn't shown.", "At a charge of +1, it has 1 Zn at 2.08 Å, 1 Te at 2.13 Å and 2 Ca at 2.50 to 2.71 Å, where O had 1 Zn at 1.93 Å, 1 Te at 1.93 Å and 2 Ca at 2.42 to 2.55 Å. At a charge of −1, it has 1 Zn at 1.96 Å and 2 Ca at 2.31 to 2.33 Å, where O had 1 Zn at 1.93 Å, 1 Te at 1.93 Å and 2 Ca at 2.42 to 2.55 Å (of which 1 Te is now 2.68 Å away), and lies 0.8 Å off the site.", "At a charge of −1 the defect can capture a hole from the valence-band top, which frees 3.31 eV. The atoms then move, by 2.5 amu^½ Å in mass-weighted distance, and give 1.09 eV to phonons, so the emission peaks at 2.22 eV. Of that relaxation, 0.32 eV is the correction for the cell's size, mostly for the ions' polarisation beyond it. The motion and its forces are only those within the cell. By the forces that set off that motion, the phonons' mean energy is 57 meV, and so the Huang–Rhys factor is 19. That makes the band 0.59 eV wide at half its height in the cold, and 0.65 eV at 300 K. The two states' parabolas cross 1.1 eV up, which is the classical barrier to capture without light. Any error in HSE06's gap passes into these energies. This capture is at the level (0/−1), 3.31 eV above the valence-band top and 0.92 eV below the conduction-band bottom. That isn't among the levels above, since the state at a charge of 0 misses being stable by 0.02 eV where it comes nearest. In that state, with one unpaired electron and 86% of the atoms' spin on one Te and four O, it has 1 Zn at 1.99 Å and 2 Ca at 2.33 to 2.38 Å, where O had 1 Zn at 1.93 Å, 1 Te at 1.93 Å and 2 Ca at 2.42 to 2.55 Å (of which 1 Te is now 2.58 Å away), and lies 0.6 Å off the site. Stiff modes rule the phonons' mean energy, so the Huang–Rhys factor is a lower bound. The hole is taken from its band's edge, though by this method it first traps itself in this crystal, by 0.45 eV, which would lower the zero-phonon line by as much. In our tests in GaN, this method's emission peaks were 0.15 to 0.9 eV too low.", "F₂ and O₂ are taken as no richer than at 1000 K and 1 bar, and all else is at 0 K. With the Fermi level less than 1.69 eV above the valence-band top its energy is below zero, so it would form until it had pushed the Fermi level back.", "Only the nearest neighbours are listed, so longer bonds may be left out. HSE06 often makes so wide a gap too narrow, by a few tenths of an eV or, in the widest, by over 2 eV, so levels may lie further from one edge or both than is given, and one just inside the true gap may be missed. The edges' error also passes into the formation energies of charged states, and of those with a shallow or localised carrier."], "on_the_method": {"known_error": "Twenty donors' levels were 0.15 eV from measured ones on average, but the seven deeper than 0.1 eV were 0.4 off and the worst 1.4; formation energies were 0.5 eV off for Schottky and Frenkel pairs, nearly all in halides, and a like calculation of neutral oxygen vacancies was 0.8 eV off."}}, "run_times": {"this_property": ["Our DFT code, r²SCAN single point (80 atoms, 3×3×3 k-mesh): 11 s on 16 vCPUs (AMD EPYC).", "Our DFT code, HSE06 single point (80 atoms, 2×2×2 k-mesh): 2.8 min on 32 vCPUs (AMD EPYC).", "Our DFT code, r²SCAN single point with band energies (80 atoms, 3×3×3 k-mesh, bands at 4 k-points): 17 s on 16 vCPUs (AMD EPYC).", "Our DFT code, r²SCAN DFPT Γ-point phonons, permittivity and Born charges with their ground state (80 atoms, 3×3×3 k-mesh, further k-points of its own for the field's response): 24 min on 16 vCPUs (Intel Xeon).", "pydefect, finite-size charge corrections, 11 runs: 2 s each on 4 vCPUs (Intel Xeon), summing to 22 s.", "Its runs, timed or not, include those on the perfect crystal, and any on an element, but not those behind its hull of competing phases."]}}